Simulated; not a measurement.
{"formula": "C14H12O8Zn2", "space_group": "I4_1/a", "property": "electric field gradients and quadrupole couplings", "method": {"name": "r²SCAN+rVV10", "program": "dft", "known_error": "In our tests on 74 crystals, 83 quadrupole couplings of various elements lay typically 10% from the measured ones, and within 25% four times in five, though small ones can be far off."}, "notes": ["The gradients are for atoms at rest. Vzz is the tensor's principal value of largest size. A coupling is the size of eQVzz/h, for the isotope's tabulated quadrupole moment Q (Stone, IAEA, INDC(NDS)-0833, 2021). A site's number counts its element's sites in the structure's order.", "Our tests had no ²H. Where water or a CH₃, NH₃ or NH₄ group turns, a measured coupling is an average, and can be far smaller.", "The remaining notes are on the crystal's structure and ground state.", "The gap in r²SCAN+rVV10 is typically 20 to 30% too narrow, by our tests."], "caution": "Some of these results are doubtful; see the notes after them.", "structure": {"origin_choice": 2, "cell": {"a": 7.315, "c": 24.635}, "sites": [["Zn", "8e", 0, 0.25, 0.0304], ["H", "16f", 0.0462, 0.0881, 0.4005], ["H", "16f", 0.0747, 0.3447, 0.5269], ["H", "16f", 0.1248, 0.4316, 0.3499], ["C", "8e", 0, 0.25, 0.5531], ["C", "16f", 0.0292, 0.0091, 0.6249], ["C", "16f", 0.106, 0.3844, 0.661], ["C", "16f", 0.2052, 0.0257, 0.305], ["O", "16f", 0.1404, 0.0681, 0.2591], ["O", "16f", 0.1516, 0.4055, 0.1751]], "relaxed_in": "r²SCAN+rVV10", "starting_structure": "a measured one from the Crystallography Open Database"}, "values": {"sites": {"Zn": {"Vzz_1e21_V_per_m2": -4.73, "asymmetry": 0.24, "Vzz_axis": "at right angles to c", "isotope": "67Zn", "quadrupole_coupling_size_MHz": 13.9, "highest_NQR_line_MHz": 4.14}, "H1": {"Vzz_1e21_V_per_m2": 2.67, "asymmetry": 0.02, "isotope": "2H", "quadrupole_coupling_size_MHz": 0.185, "highest_NQR_line_MHz": 0.14}, "H2": {"Vzz_1e21_V_per_m2": 2.74, "asymmetry": 0.02, "isotope": "2H", "quadrupole_coupling_size_MHz": 0.189, "highest_NQR_line_MHz": 0.143}, "H3": {"Vzz_1e21_V_per_m2": 2.71, "asymmetry": 0.02, "isotope": "2H", "quadrupole_coupling_size_MHz": 0.187, "highest_NQR_line_MHz": 0.141}, "C1": {"Vzz_1e21_V_per_m2": -0.81, "asymmetry": 0.49}, "C2": {"Vzz_1e21_V_per_m2": -0.88, "asymmetry": 0.74}, "C3": {"Vzz_1e21_V_per_m2": 0.46, "asymmetry": 0.72}, "C4": {"Vzz_1e21_V_per_m2": 4.25, "asymmetry": 0.59}, "O1": {"Vzz_1e21_V_per_m2": -14.7, "asymmetry": 0.65, "isotope": "17O", "quadrupole_coupling_size_MHz": 9.09, "highest_NQR_line_MHz": 2.55}, "O2": {"Vzz_1e21_V_per_m2": -11.0, "asymmetry": 0.81, "isotope": "17O", "quadrupole_coupling_size_MHz": 6.8, "highest_NQR_line_MHz": 1.85}}}, "ground_state": {"method": "r²SCAN+rVV10", "program": "dft", "energy_above_hull_meV_per_atom": 132, "magnetic_order": "none"}, "notes_on_the_results": {"notes": ["Where the asymmetry is near 1, Vzz's sign and axis say little."]}, "run_times": {"this_property": ["r²SCAN+rVV10 single point with electric field gradients (72 atoms, 75 k-points): 22 s on 16 vCPUs (AMD EPYC)."]}}